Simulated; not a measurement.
{"material": "Ge₀.₉₃₇₅Sn₀.₀₆₂₅/Si₀.₅₆₂₅Ge₀.₄₃₇₅ on Ge(001)", "family": "junctions of silicon, germanium and tin", "design": {"substrate": "Ge", "face": "001", "first": "Ge0.9375Sn0.0625", "second": "Si0.5625Ge0.4375"}, "junction": "Ge₀.₉₃₇₅Sn₀.₀₆₂₅/Si₀.₅₆₂₅Ge₀.₄₃₇₅ on Ge(001)", "substrate": "Ge", "face": "001", "method": "VASP. Each layer is strained to the substrate's lattice and relaxed in r²SCAN+rVV10. Its band edges are HSE06's, plus the shift that spin–orbit coupling gives the valence edge in r²SCAN. A superlattice of the two, relaxed in r²SCAN, lines them up. An alloy's conduction edge is the centre of its lowest unfolded valley. Its valence edge comes from the centre of its cell's three top levels, split again by the standard three-band formula, with its parents' calculated splitting under this strain and the cell's own strength of spin–orbit coupling.", "check_against_measurements": {"summary": "Against 19 measured junctions on (001), the barrier for holes missed by 0.10 eV on average, which passed narrowly. Most were measured by only one laboratory each, 17 have pure silicon as one side, and only three differ in tin, by up to 10%. The four barriers for electrons all join silicon to alloys with at most 35% germanium, so those in germanium-rich or tin alloys are unchecked, as are junctions of germanium with its tin alloys, the (110) face and the gaps.", "properties": {"barrier for holes": {"bar": "met", "least_change_taken_as_resolved": "0.2 eV"}, "barrier for electrons": {"bar": "missed, with only four measured junctions against the six needed, though those were 0.05 eV off on average", "least_change_taken_as_resolved": "0.2 eV"}}}, "limits": "The atoms are at rest and the interfaces abrupt. Each layer is taken as coherent and uniform, whether or not it could be grown so. This method's gaps are mostly too small, by up to about 0.3 eV in cubic III–V compounds, 0.5 in cubic II–VI ones and 0.9 in ZnO, so it can close a narrow gap that is really open. Against the centre of the top levels in cells of 256 atoms, in r²SCAN without spin–orbit coupling, an alloy's valence edge was mostly within 0.04 eV, but up to 0.12 too low in alloys of very unlike anions, whose highest, partly localised level lay up to 0.18 above it. The small cell also mixes the valleys, so the conduction edge can lie 0.3 eV above the cell's lowest level, and is then uncertain by about 0.1.", "definition": "A barrier is the step in energy that a carrier meets in passing from the first layer into the second, as the mean of the superlattice's two interfaces. For electrons it is the second layer's conduction edge less the first's, and for holes the first layer's valence edge less the second's.", "barriers_eV": {"HSE06": {"electrons": -0.354, "holes": 0.356}, "HSE06 with spin–orbit coupling": {"electrons": -0.354, "holes": 0.448}}, "alignment_as_calculated": "of type II, with electrons in the second layer and holes in the first, whose edges lie 0.19 eV apart (within the method's error of touching)", "first_layer": {"material": "Ge0.9375Sn0.0625", "cell": "one special quasirandom structure of 32 atoms", "unstrained_a_by_Vegards_law_A": 5.705, "mean_strain_in_plane_percent": -0.96, "strain_along_growth_axis_percent": 0.88, "mean_tensile_stress_in_plane_GPa": -1.5, "mean_bond_lengths_A": {"Ge–Ge": 2.447, "Ge–Sn": 2.57}, "band_gap_eV": {"HSE06": 0.653, "HSE06 with spin–orbit coupling": 0.546}, "HSE06_valleys_above_conduction_edge_eV": {"L": [0.0, 0.01, 0.01, 0.0], "Γ": [0.0], "Δ": [0.22, 0.22, 0.38], "X": [0.34, 0.39, 0.52]}, "splitting_of_top_two_valence_bands_from_its_parents_under_this_strain_eV": 0.082, "small_cells_own_highest_level_above_the_valence_edge_eV": 0.011, "structure_before_relaxing": {"cell_A": [[7.99, 0.0, 0.0], [0.0, 7.99, 0.0], [0.0, 0.0, 11.514]], "symbols": ["Ge", "Ge", "Ge", "Ge", "Ge", "Ge", "Ge", "Ge", "Ge", "Ge", "Ge", "Ge", "Ge", "Ge", "Ge", "Ge", "Ge", "Ge", "Ge", "Ge", "Ge", "Sn", "Ge", "Ge", "Ge", "Ge", "Ge", "Ge", "Ge", "Ge", "Ge", "Sn"], "positions_A": [[0.0, 0.0, 0.72], [1.998, 0.0, 2.159], [1.998, 1.998, 3.598], [0.0, 1.998, 5.038], [0.0, 0.0, 6.477], [1.998, 0.0, 7.916], [1.998, 1.998, 9.355], [0.0, 1.998, 10.795], [0.0, 3.995, 0.72], [1.998, 3.995, 2.159], [1.998, 5.993, 3.598], [0.0, 5.993, 5.038], [0.0, 3.995, 6.477], [1.998, 3.995, 7.916], [1.998, 5.993, 9.355], [0.0, 5.993, 10.795], [3.995, 0.0, 0.72], [5.993, 0.0, 2.159], [5.993, 1.998, 3.598], [3.995, 1.998, 5.038], [3.995, 0.0, 6.477], [5.993, 0.0, 7.916], [5.993, 1.998, 9.355], [3.995, 1.998, 10.795], [3.995, 3.995, 0.72], [5.993, 3.995, 2.159], [5.993, 5.993, 3.598], [3.995, 5.993, 5.038], [3.995, 3.995, 6.477], [5.993, 3.995, 7.916], [5.993, 5.993, 9.355], [3.995, 5.993, 10.795]]}, "structure_after_relaxing": {"cell_A": [[7.99, 0.0, 0.0], [0.0, 7.99, 0.0], [0.0, 0.0, 11.511]], "symbols": ["Ge", "Ge", "Ge", "Ge", "Ge", "Ge", "Ge", "Ge", "Ge", "Ge", "Ge", "Ge", "Ge", "Ge", "Ge", "Ge", "Ge", "Ge", "Ge", "Ge", "Ge", "Sn", "Ge", "Ge", "Ge", "Ge", "Ge", "Ge", "Ge", "Ge", "Ge", "Sn"], "positions_A": [[0.002, 0.001, 0.717], [1.983, 0.017, 2.181], [1.981, 2.015, 3.597], [0.015, 2.013, 5.012], [0.079, 0.014, 6.373], [1.977, 0.02, 7.878], [1.995, 2.0, 9.352], [0.015, 2.014, 10.815], [0.02, 3.995, 0.738], [1.982, 3.98, 2.182], [1.997, 5.977, 3.576], [0.015, 5.974, 5.012], [0.0, 3.975, 6.456], [1.981, 3.98, 7.89], [1.915, 5.997, 9.266], [0.024, 5.976, 10.805], [3.996, 0.086, 0.798], [6.01, 0.017, 2.181], [6.009, 1.998, 3.618], [3.978, 2.013, 5.013], [3.909, -0.001, 6.396], [6.004, 0.015, 7.895], [5.988, 2.08, 9.439], [3.975, 2.018, 10.827], [3.981, 3.916, 0.821], [6.011, 3.98, 2.182], [5.992, 5.993, 3.597], [3.978, 5.976, 5.013], [3.995, 3.993, 6.477], [6.009, 3.971, 7.9], [6.085, 5.9, 9.352], [3.98, 5.982, 10.81]]}}, "second_layer": {"material": "Si0.5625Ge0.4375", "cell": "one special quasirandom structure of 32 atoms", "unstrained_a_by_Vegards_law_A": 5.527, "mean_strain_in_plane_percent": 2.23, "strain_along_growth_axis_percent": -1.86, "mean_tensile_stress_in_plane_GPa": 3.7, "mean_bond_lengths_A": {"Ge–Ge": 2.46, "Si–Ge": 2.42, "Si–Si": 2.38}, "band_gap_eV": {"HSE06": 0.655, "HSE06 with spin–orbit coupling": 0.64}, "HSE06_valleys_above_conduction_edge_eV": {"Δ": [0.39, 0.39, 0.0], "X": [0.48, 0.5, 0.18], "L": [0.58, 0.58, 0.58, 0.58], "Γ": [1.54]}, "splitting_of_top_two_valence_bands_from_its_parents_under_this_strain_eV": 0.25, "small_cells_own_highest_level_above_the_valence_edge_eV": -0.009, "structure_before_relaxing": {"cell_A": [[7.99, 0.0, 0.0], [0.0, 7.99, 0.0], [0.0, 0.0, 10.828]], "symbols": ["Si", "Si", "Ge", "Si", "Si", "Si", "Ge", "Si", "Ge", "Si", "Si", "Si", "Ge", "Ge", "Si", "Ge", "Si", "Si", "Si", "Si", "Si", "Ge", "Si", "Ge", "Ge", "Ge", "Si", "Ge", "Ge", "Ge", "Si", "Ge"], "positions_A": [[0.0, 0.0, 0.677], [1.998, 0.0, 2.03], [1.998, 1.998, 3.384], [0.0, 1.998, 4.737], [0.0, 0.0, 6.091], [1.998, 0.0, 7.444], [1.998, 1.998, 8.797], [0.0, 1.998, 10.151], [0.0, 3.995, 0.677], [1.998, 3.995, 2.03], [1.998, 5.993, 3.384], [0.0, 5.993, 4.737], [0.0, 3.995, 6.091], [1.998, 3.995, 7.444], [1.998, 5.993, 8.797], [0.0, 5.993, 10.151], [3.995, 0.0, 0.677], [5.993, 0.0, 2.03], [5.993, 1.998, 3.384], [3.995, 1.998, 4.737], [3.995, 0.0, 6.091], [5.993, 0.0, 7.444], [5.993, 1.998, 8.797], [3.995, 1.998, 10.151], [3.995, 3.995, 0.677], [5.993, 3.995, 2.03], [5.993, 5.993, 3.384], [3.995, 5.993, 4.737], [3.995, 3.995, 6.091], [5.993, 3.995, 7.444], [5.993, 5.993, 8.797], [3.995, 5.993, 10.151]]}, "structure_after_relaxing": {"cell_A": [[7.99, 0.0, 0.0], [0.0, 7.99, 0.0], [0.0, 0.0, 10.849]], "symbols": ["Si", "Si", "Ge", "Si", "Si", "Si", "Ge", "Si", "Ge", "Si", "Si", "Si", "Ge", "Ge", "Si", "Ge", "Si", "Si", "Si", "Si", "Si", "Ge", "Si", "Ge", "Ge", "Ge", "Si", "Ge", "Ge", "Ge", "Si", "Ge"], "positions_A": [[-0.007, 0.021, 0.703], [1.99, -0.018, 2.013], [1.998, 1.982, 3.39], [-0.017, 1.96, 4.741], [0.022, -0.006, 6.075], [1.991, -0.017, 7.414], [1.967, 1.953, 8.815], [-0.018, 1.96, 10.189], [0.023, 3.972, 0.678], [1.989, 4.013, 2.064], [1.968, 6.008, 3.361], [0.002, 6.031, 4.712], [-0.009, 4.003, 6.048], [1.989, 4.015, 7.467], [1.997, 6.037, 8.786], [0.003, 6.031, 10.158], [4.001, -0.007, 0.729], [5.999, 0.002, 2.041], [5.993, 1.951, 3.419], [4.013, 1.959, 4.743], [3.974, 0.021, 6.102], [6.001, 0.003, 7.442], [6.022, 1.981, 8.843], [4.015, 1.961, 10.191], [3.973, 4.005, 0.707], [6.002, 3.992, 2.097], [6.021, 6.037, 3.391], [3.992, 6.03, 4.714], [4.004, 3.971, 6.078], [6.002, 3.991, 7.499], [5.993, 6.008, 8.814], [3.992, 6.033, 10.158]]}}, "superlattice_before_relaxing": {"cell_A": [[7.99, 0.0, 0.0], [0.0, 7.99, 0.0], [0.0, 0.0, 33.539]], "symbols": ["Ge", "Ge", "Ge", "Ge", "Ge", "Ge", "Ge", "Ge", "Ge", "Ge", "Ge", "Ge", "Ge", "Ge", "Ge", "Ge", "Ge", "Ge", "Ge", "Ge", "Ge", "Sn", "Ge", "Ge", "Ge", "Ge", "Ge", "Ge", "Ge", "Ge", "Ge", "Sn", "Ge", "Ge", "Ge", "Ge", "Ge", "Ge", "Ge", "Ge", "Ge", "Ge", "Ge", "Ge", "Ge", "Ge", "Ge", "Ge", "Si", "Si", "Ge", "Si", "Si", "Si", "Ge", "Si", "Ge", "Si", "Si", "Si", "Ge", "Ge", "Si", "Ge", "Si", "Si", "Si", "Si", "Si", "Ge", "Si", "Ge", "Ge", "Ge", "Si", "Ge", "Ge", "Ge", "Si", "Ge", "Si", "Si", "Ge", "Si", "Ge", "Si", "Si", "Si", "Si", "Si", "Si", "Si", "Ge", "Ge", "Si", "Ge"], "positions_A": [[0.002, 0.001, 0.717], [1.983, 0.017, 2.181], [1.981, 2.015, 3.597], [0.015, 2.013, 5.012], [0.079, 0.014, 6.373], [1.977, 0.02, 7.878], [1.995, 2.0, 9.352], [0.015, 2.014, 10.815], [0.02, 3.995, 0.738], [1.982, 3.98, 2.182], [1.997, 5.977, 3.576], [0.015, 5.974, 5.012], [0.0, 3.975, 6.456], [1.981, 3.98, 7.89], [1.915, 5.997, 9.266], [0.024, 5.976, 10.805], [3.996, 0.086, 0.798], [6.01, 0.017, 2.181], [6.009, 1.998, 3.618], [3.978, 2.013, 5.013], [3.909, 7.989, 6.396], [6.004, 0.015, 7.895], [5.988, 2.08, 9.439], [3.975, 2.018, 10.827], [3.981, 3.916, 0.821], [6.011, 3.98, 2.182], [5.992, 5.993, 3.597], [3.978, 5.976, 5.013], [3.995, 3.993, 6.477], [6.009, 3.971, 7.9], [6.085, 5.9, 9.352], [3.98, 5.982, 10.81], [0.002, 0.001, 12.228], [1.983, 0.017, 13.692], [1.981, 2.015, 15.108], [0.015, 2.013, 16.523], [0.02, 3.995, 12.249], [1.982, 3.98, 13.693], [1.997, 5.977, 15.087], [0.015, 5.974, 16.523], [3.996, 0.086, 12.308], [6.01, 0.017, 13.692], [6.009, 1.998, 15.129], [3.978, 2.013, 16.524], [3.981, 3.916, 12.332], [6.011, 3.98, 13.692], [5.992, 5.993, 15.108], [3.978, 5.976, 16.524], [7.983, 0.021, 17.969], [1.99, 7.973, 19.279], [1.998, 1.982, 20.656], [7.973, 1.96, 22.007], [0.022, 7.984, 23.341], [1.991, 7.973, 24.68], [1.967, 1.953, 26.081], [7.972, 1.96, 27.455], [0.023, 3.972, 17.944], [1.989, 4.013, 19.33], [1.968, 6.008, 20.627], [0.002, 6.031, 21.978], [7.981, 4.003, 23.314], [1.989, 4.015, 24.733], [1.997, 6.037, 26.052], [0.003, 6.031, 27.424], [4.001, 7.983, 17.995], [5.999, 0.002, 19.307], [5.993, 1.951, 20.685], [4.013, 1.959, 22.009], [3.974, 0.021, 23.368], [6.001, 0.003, 24.708], [6.022, 1.981, 26.109], [4.015, 1.961, 27.457], [3.973, 4.005, 17.973], [6.002, 3.992, 19.363], [6.021, 6.037, 20.657], [3.992, 6.03, 21.98], [4.004, 3.971, 23.344], [6.002, 3.991, 24.765], [5.993, 6.008, 26.08], [3.992, 6.033, 27.424], [7.983, 0.021, 28.818], [1.99, 7.973, 30.128], [1.998, 1.982, 31.505], [7.973, 1.96, 32.856], [0.023, 3.972, 28.793], [1.989, 4.013, 30.179], [1.968, 6.008, 31.476], [0.002, 6.031, 32.827], [4.001, 7.983, 28.844], [5.999, 0.002, 30.156], [5.993, 1.951, 31.534], [4.013, 1.959, 32.858], [3.973, 4.005, 28.822], [6.002, 3.992, 30.212], [6.021, 6.037, 31.506], [3.992, 6.03, 32.828]]}, "superlattice_after_relaxing": {"cell_A": [[7.99, 0.0, 0.0], [0.0, 7.99, 0.0], [0.0, 0.0, 33.539]], "symbols": ["Ge", "Ge", "Ge", "Ge", "Ge", "Ge", "Ge", "Ge", "Ge", "Ge", "Ge", "Ge", "Ge", "Ge", "Ge", "Ge", "Ge", "Ge", "Ge", "Ge", "Ge", "Sn", "Ge", "Ge", "Ge", "Ge", "Ge", "Ge", "Ge", "Ge", "Ge", "Sn", "Ge", "Ge", "Ge", "Ge", "Ge", "Ge", "Ge", "Ge", "Ge", "Ge", "Ge", "Ge", "Ge", "Ge", "Ge", "Ge", "Si", "Si", "Ge", "Si", "Si", "Si", "Ge", "Si", "Ge", "Si", "Si", "Si", "Ge", "Ge", "Si", "Ge", "Si", "Si", "Si", "Si", "Si", "Ge", "Si", "Ge", "Ge", "Ge", "Si", "Ge", "Ge", "Ge", "Si", "Ge", "Si", "Si", "Ge", "Si", "Ge", "Si", "Si", "Si", "Si", "Si", "Si", "Si", "Ge", "Ge", "Si", "Ge"], "positions_A": [[0.0, -0.005, 0.727], [1.996, 0.001, 2.159], [2.0, 2.028, 3.537], [0.018, 2.018, 4.956], [0.081, 0.023, 6.344], [1.974, 0.022, 7.867], [1.993, 2.003, 9.349], [0.017, 2.02, 10.818], [-0.016, 4.001, 0.689], [1.996, 3.994, 2.092], [1.997, 5.962, 3.545], [0.019, 5.97, 4.993], [0.001, 3.968, 6.432], [1.978, 3.977, 7.878], [1.914, 5.994, 9.259], [0.026, 5.97, 10.809], [3.995, 0.017, 0.741], [5.993, -0.007, 2.163], [5.989, 2.001, 3.573], [3.975, 2.018, 4.99], [3.904, 7.991, 6.378], [6.004, 0.017, 7.883], [5.988, 2.084, 9.438], [3.971, 2.025, 10.832], [4.01, 3.98, 0.704], [5.993, 4.002, 2.15], [5.989, 5.989, 3.593], [3.972, 5.97, 4.999], [3.992, 3.991, 6.466], [6.011, 3.968, 7.886], [6.086, 5.895, 9.348], [3.977, 5.974, 10.816], [0.001, 0.002, 12.222], [1.98, 0.019, 13.685], [1.973, 1.972, 15.158], [0.001, 1.962, 16.591], [0.029, 3.993, 12.275], [1.978, 3.976, 13.762], [1.996, 6.017, 15.123], [-0.007, 6.029, 16.545], [3.997, 0.089, 12.306], [6.013, 0.022, 13.688], [6.018, 1.989, 15.15], [3.994, 1.962, 16.554], [3.968, 3.914, 12.363], [6.012, 3.975, 13.71], [5.995, 6.003, 15.102], [4.002, 6.029, 16.539], [7.984, -0.009, 17.963], [1.999, 7.963, 19.26], [2.0, 1.98, 20.638], [7.975, 1.958, 21.997], [0.023, 7.984, 23.337], [1.991, 7.974, 24.683], [1.967, 1.95, 26.092], [7.974, 1.957, 27.473], [0.021, 4.004, 17.949], [1.998, 4.021, 19.318], [1.978, 6.009, 20.625], [0.003, 6.033, 21.968], [7.982, 4.002, 23.31], [1.989, 4.014, 24.738], [1.997, 6.04, 26.06], [0.006, 6.035, 27.44], [4.003, 7.985, 17.952], [5.993, -0.001, 19.288], [5.993, 1.948, 20.674], [4.013, 1.956, 22.003], [3.975, 0.023, 23.372], [6.004, 0.004, 24.714], [6.024, 1.979, 26.124], [4.015, 1.959, 27.475], [3.976, 4.001, 17.94], [5.994, 3.993, 19.354], [6.014, 6.038, 20.649], [3.995, 6.032, 21.986], [4.006, 3.968, 23.347], [6.005, 3.99, 24.773], [5.995, 6.011, 26.092], [3.991, 6.037, 27.441], [7.985, 0.022, 28.845], [1.989, 7.975, 30.164], [1.996, 1.989, 31.546], [7.963, 1.985, 32.894], [0.026, 3.973, 28.807], [1.987, 4.013, 30.203], [1.964, 6.003, 31.51], [0.0, 6.006, 32.868], [4.001, 7.984, 28.873], [6.001, 0.002, 30.188], [5.994, 1.961, 31.559], [4.022, 1.986, 32.891], [3.97, 4.007, 28.839], [6.004, 3.994, 30.225], [6.025, 6.029, 31.535], [3.993, 6.006, 32.853]]}, "run_times": ["r²SCAN+rVV10 relaxation of a strained layer in VASP, 2 runs (32 atoms): 1,375 to 1,551 s each on 16 vCPUs (AMD EPYC).", "r²SCAN and HSE06 levels of a strained layer in VASP, 2 runs (32 atoms): 1,214 to 3,013 s each on 16 vCPUs (AMD EPYC, Intel Xeon).", "r²SCAN levels of a strained layer, without and with spin–orbit coupling, in VASP, 2 runs (32 atoms): 579 to 853 s each on 16 vCPUs (AMD EPYC, Intel Xeon).", "r²SCAN relaxation of the superlattice in VASP (96 atoms): 1,195 s on 60 vCPUs (AMD EPYC)."]}